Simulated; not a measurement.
{"title": "Diffusion of Ca through TaSi₂, by Si vacancies", "series": ["Ca in silicides, on a non-metal's site", "Guests in TaSi₂, on the Si site"], "method": "Plane-wave PAW DFT in our DFT code, in a neutral periodic cell of the ideal crystal, of fixed size, at 0 K, with no zero-point energy or spin–orbit coupling. The learned potential PET-OMat-S 1.0 proposed starting structures, and gives none of the values. r²SCAN relaxed them with quicker settings: a 2×2×2 k-mesh, a smearing of 0.2 eV, coarser grids, larger cores for a host's late metals, and plane waves that fade out around 390 eV. r²SCAN's energies are single points at those structures, on a 5×5×5 mesh (interpolated from a coarser one) with that cutoff at 390 eV and a search for lower electronic and magnetic states, and are extrapolated from a smearing of 0.1 eV to none. PBEsol, RPBE and optB86b-vdW gave single points on the coarse mesh, with spin only where r²SCAN has moments and with those structures stretched to each one's own lattice, and take r²SCAN's correction for the mesh. Tantalum has 13 valence electrons.", "search": "The potential found 26 forms and tried 86 paths between them. r²SCAN then made 18 relaxations, screened the saddles that could matter by single points, and made 8 climbing-image elastic bands, from bent starts. No saddle's vibrations were calculated. The search allows one vacancy, within 5.5 Å of the guest, and at most one host atom on a wrong site, so it leaves out clusters of vacancies. This is diffusion through the perfect lattice, while in a real film grain boundaries are often much faster.", "definitions": "The migration barrier is the highest saddle of the lowest path found on which the guest can travel without end, over the defect's lowest form. The pair has to travel as a whole, so the vacancy must also get round the guest, or leave it and come back. A binding energy is positive where the two attract. The activation energies are the highest saddle over the lone guest on its site, with and without the cost of making the vacancy, and hold at low temperature while few guests are paired. But where a vacancy costs less than the binding energy, most guests on these sites are paired in equilibrium, so the one with equilibrium vacancies counts from the pair, and equals the migration barrier. Clusters aren't allowed for. A guest that prefers another sort of site has to pay that difference too. A removed host atom goes to a reservoir at either of two limits. Each is where the host meets that pure element (body-centred cubic Ta; diamond-cubic Si) or, if that comes first, where the other element's vacancies cost nothing. Each method has its own limits, which are named as in r²SCAN. These are outer bounds, which ignore antisites, the host's other compounds and any that the guest would form. A relaxation volume is by how much the defect would swell the crystal at a fixed shape (which the bulk modulus also assumes), and directions are on the conventional cell's three axes.", "known_errors": "Against measurements, the main method's activation energies with equilibrium vacancies, taken at a pure element's chemical potential or midway between the two and not at these records' narrower limits, were 51% off on average (2.25 eV, and at worst 101% too high, for Mo in MoSi₂) for 10 cases in TiC, ZrC, NbC, NiAl, MoSi₂, TiSi₂, CoSi₂ and TiN, and 9 were too high. That misses our mark for the values. The other functionals erred alike. The cell's size and the search's limits explain a part. The rest, which wasn't tested, is probably that real samples are off stoichiometry, and diffuse by clusters of defects or along boundaries. So diffusion in a real film may be many decades faster. The barrier wasn't checked apart from the other terms. In tests, a final mesh 1.6 times as dense moved 9 barriers by 0.01 eV on average (0.4% of their size, and 0.03 eV at most), and 21 vacancies' formation energies by 0.03 eV on average (1.4% of their size, and 0.13 eV at most). Cells of twice the size moved 14 barriers by 0.09 eV on average (3.0% of their size, and 0.39 eV at most), and 12 vacancies' formation energies by 0.07 eV on average (2.3% of their size, and 0.29 eV at most). VASP in our DFT code's place moved 7 barriers by 0.01 eV on average (0.3% of their size, and 0.02 eV at most), and 4 vacancies' formation energies by 0.01 eV on average (0.3% of their size, and 0.02 eV at most). The search can miss a lower path or form. Of 53 routes that a test searched again, twice as hard and with other potentials, 4 ended with a saddle or a resting form over 0.1 eV lower, and 2 with one that much higher, by up to 23% of the barrier. Binding energies are less sure in proportion. The denser mesh moved 7 of them by 0.03 eV on average (9% of their size, and 0.06 eV at most), and the larger cells moved 10 by 0.04 eV (10%, and 0.14 eV at most).", "host": {"name": "TaSi₂", "structure": "CrSi₂ type", "space_group": "P6_222 (180)", "r²SCAN lattice constants, Å": [4.777, 4.777, 6.556], "r²SCAN bulk modulus, GPa": 196, "supercell": "162 sites, at least 13.11 Å from their images", "formation energy, eV per atom": {"r²SCAN": -0.46, "PBEsol": -0.58, "RPBE": -0.44, "optB86b-vdW": -0.45}, "r²SCAN mean Bader charges, e": {"Ta": 0.94, "Si": -0.47}, "r²SCAN chemical potentials, in eV from the pure elements'": {"Ta-rich": {"Ta": 0.0, "Si": -0.69}, "Si-rich": {"Ta": -1.38, "Si": 0.0}}}, "values": {"migration barrier, eV": {"r²SCAN": 2.08, "PBEsol": 2.08, "RPBE": 1.95, "optB86b-vdW": 1.94}, "vacancy's formation energy, eV": {"against pure Si": {"r²SCAN": 1.99, "PBEsol": 2.31, "RPBE": 1.81, "optB86b-vdW": 1.97}, "Ta-rich": {"r²SCAN": 1.3, "PBEsol": 1.44, "RPBE": 1.15, "optB86b-vdW": 1.29}, "Si-rich": {"r²SCAN": 1.99, "PBEsol": 2.31, "RPBE": 1.81, "optB86b-vdW": 1.97}}, "activation energy with equilibrium vacancies, eV": {"Ta-rich": {"r²SCAN": 2.08, "PBEsol": 2.08, "RPBE": 1.95, "optB86b-vdW": 1.94}, "Si-rich": {"r²SCAN": 2.59, "PBEsol": 2.95, "RPBE": 2.42, "optB86b-vdW": 2.59}}, "binding energy of the lowest pair, eV": {"r²SCAN": 1.47, "PBEsol": 1.44, "RPBE": 1.34, "optB86b-vdW": 1.32}, "activation energy at a fixed concentration of vacancies, eV": {"r²SCAN": 0.61, "PBEsol": 0.63, "RPBE": 0.61, "optB86b-vdW": 0.62}, "r²SCAN binding energy of a pair 4.78 Å apart, partly with the quicker settings, eV": 0.01, "the path's highest hop that moves the guest": {"in which": "an atom of Si moves 2.72 Å and the guest moves 1.22 Å", "its top over the lowest pair, eV": {"r²SCAN": 1.9, "PBEsol": 1.89, "RPBE": 1.78, "optB86b-vdW": 1.77}}, "directions": "That barrier is for travel along [0 0 1] or any equivalent. A vacancy that goes further than 5.5 Å from the guest wasn't tried, and might open more directions at that barrier.", "migration barrier in all three dimensions (an upper bound), eV": {"r²SCAN": 2.4, "PBEsol": 2.31, "RPBE": 2.17, "optB86b-vdW": 2.16}, "agreement": "r²SCAN, PBEsol, RPBE and optB86b-vdW put the migration barrier from 1.94 to 2.08 eV, a spread of 7% of r²SCAN's value."}, "rates": {"about": "Each is log₁₀ of a rate in s⁻¹, as ν exp(−E/kT) with that functional's energy. ν is 6.4 THz, the frequency in a sine-shaped well of the limiting hop's r²SCAN height, length and mass. That leaves out the entropy and the number of equivalent hops, which can add two or more decades, and an error of 0.1 eV is 0.75 decades at 400 °C.", "one pair's passages over the highest saddle": {"100 °C": {"r²SCAN": -15.3, "PBEsol": -15.2, "RPBE": -13.5, "optB86b-vdW": -13.4}, "400 °C": {"r²SCAN": -2.8, "PBEsol": -2.7, "RPBE": -1.8, "optB86b-vdW": -1.7}, "800 °C": {"r²SCAN": 3.0, "PBEsol": 3.1, "RPBE": 3.7, "optB86b-vdW": 3.7}}}, "the lowest form, in r²SCAN": {"form": "The guest lies off the sites, 1.26 Å from the nearest. Empty sites: Si (1.3 Å from the guest), Si (1.3 Å from the guest).", "guest's nearest atoms' distances, Å": {"Ta": [2.63, 2.63, 3.37, 3.38, 3.39, 3.4], "Si": [2.74, 2.75, 2.76, 2.77]}, "guest's Bader charge, e": 1.1, "guest's Bader volume, Å³": 11.7, "guest's moment, μB": 0.0, "relaxation volume, Å³": 9.5, "atoms around the guest (x y z from it, Å)": "Ta 1.94 -1.23 1.28; Ta -2.06 1.08 -1.24; Si 0.63 2.42 -1.11; Si 1.76 1.77 1.15; Si -1.83 -1.74 -1.11; Si -0.61 -2.44 1.15; Ta 3.03 1.05 -1.04; Ta 0.57 -3.16 -1.05; Ta -0.62 3.16 1.08; Ta -3.04 -1.07 1.09; Ta 0.52 1.04 -3.29"}, "the highest saddle, in r²SCAN": {"on a hop in which": "an atom of Si moves 2.47 Å", "that atom's nearest atoms' distances, Å": {"Si": [2.41, 2.47], "Ta": [2.51, 2.52, 2.9], "Ca": [2.81]}, "guest's nearest atoms' distances, Å": {"Si": [2.65, 2.66, 2.81, 2.92, 2.93, 2.95, 3.42, 3.43], "Ta": [2.77, 2.8, 2.84, 2.86, 3.19]}, "guest's Bader charge, e": 1.1, "guest's Bader volume, Å³": 10.8, "guest's moment, μB": 0.0, "relaxation volume, Å³": 14.1, "atoms around the guest (x y z from it, Å)": "Si 0.21 -1.24 -2.34; Si -0.99 0.89 2.30; Ta 0.32 -2.75 -0.04; Ta -2.23 1.69 0.09; Si -2.58 -0.59 -0.92; Ta 1.55 -0.54 2.32; Ta 0.31 1.63 -2.33; Si -0.89 -1.83 2.10; Si 2.69 -1.15 0.02; Si 0.34 2.92 -0.04; Ta 2.76 1.60 0.00; Si 2.64 0.16 -2.16; Si 1.45 2.25 2.15"}, "path": {"about": "Energies here are r²SCAN's with the quicker settings, over form A, which is the lowest with the final ones. These hops can be repeated without end, and each round advances the guest by 2.19 Å along [0 0 1] on average.", "forms": {"A": {"energy, eV": 0.0, "form": "The guest lies off the sites, 1.26 Å from the nearest. Empty sites: Si (1.3 Å from the guest), Si (1.3 Å from the guest)."}, "B": {"energy, eV": 1.54, "form": "The guest is on a site of Si, 0.07 Å from its centre. Empty site: Si (3.1 Å from the guest)."}, "C": {"energy, eV": 0.64, "form": "The guest is on a site of Si, 0.57 Å from its centre. Empty site: Si (2.1 Å from the guest)."}}, "hops": [{"from": "A", "to": "B", "in which": "an atom of Si moves 2.72 Å and the guest moves 1.22 Å", "top, eV": 1.89}, {"from": "B", "to": "C", "in which": "an atom of Si moves 2.47 Å", "top, eV": 2.07}, {"from": "C", "to": "B", "in which": "an atom of Si moves 2.47 Å", "top, eV": 2.07}, {"from": "B", "to": "A", "in which": "an atom of Si moves 2.72 Å and the guest moves 1.22 Å", "top, eV": 1.89}]}, "run_times": ["r²SCAN relaxation of the perfect supercell, in our DFT code (162 atoms): 145 s on 16 vCPUs (AMD EPYC).", "r²SCAN single points at the full cutoff, on the fine mesh with a search for lower electronic states, and on the coarse mesh, in our DFT code, 2 runs (161 to 162 atoms): 490 to 557 s each on 32 vCPUs (AMD EPYC).", "single points in PBEsol, RPBE, optB86b-vdW, in our DFT code, 2 runs (161 to 162 atoms): 177 to 196 s each on 8 vCPUs (AMD EPYC).", "relaxations of a reference crystal or molecule in each functional, in our DFT code, 8 runs (1 to 9 atoms): 5 to 43 s each on 8 vCPUs (AMD EPYC, Intel Xeon 6975P-C).", "a search for forms and paths with the learned potential PET-OMat-S 1.0, which only proposes structures (161 atoms): 537 s on 8 vCPUs (Intel Xeon).", "a stretch of the search for the lowest path, which is many r²SCAN relaxations and elastic bands, in our DFT code (161 atoms): 209 s on one H100.", "r²SCAN single points at the full cutoff, on the fine mesh with a search for lower electronic states, and on the coarse mesh, in our DFT code, 7 runs (161 to 162 atoms): 33 to 57 s each on one H100.", "single points in PBEsol, RPBE, optB86b-vdW, in our DFT code, 2 runs (161 to 162 atoms): 11 to 33 s each on one H100.", "a search for single sites' forms with the learned potential PET-OMat-S 1.0, which only proposes structures, 2 runs (161 to 162 atoms): 77 to 224 s each on 4 vCPUs (AMD EPYC, Intel Xeon).", "r²SCAN relaxations of one site, in our DFT code, 2 runs (161 to 162 atoms): 160 to 358 s each on 8 vCPUs (AMD EPYC, Intel Xeon 6975P-C)."]}